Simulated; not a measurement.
{"formula": "Zr3Zn2Al", "space_group": "Cmmm", "property": "relaxed structure and formation energy", "method": {"name": "r²SCAN", "program": "dft", "known_error": "On alloys and other crystals with few anions or none in our tests, it missed measured formation enthalpies by 0.05 eV per atom and volumes by 1.5% on average. Its competing phases and elements may have used any of our builds. Put on one zero, their energies agreed within 0.13 meV per atom in nine of ten, but about one magnetic run in fifty ended in another state."}, "notes": ["A learned potential took the relaxation's first steps, and DFT finished it. No distortion of lower symmetry was looked for, except any that an order of spins or orbitals brings, so the crystal may be unstable against one.", "The hull is built from a list of measured and predicted phases of these elements, in the same method. Most of those were relaxed by a learned potential and then loosely by DFT, which in a few left the potential's cell as it was.", "In our tests the cohesive energies of 22 transition metals missed by 0.4 eV per atom on average, and a compound carries its elements' errors in proportion.", "The states at the Fermi level are averaged over about 0.1 eV.", "A label such as Zr1 counts that element's sites, in the structure's order.", "The formation energy is relative to ω-Zr (lower in r²SCAN than its usual form), hcp Zn and fcc Al.", "Our list of phases has no other structure of this formula, so none was compared."], "values": {"formation_energy_eV_per_atom": -0.334, "energy_above_hull_meV_per_atom": 71, "cohesive_energy_eV_per_atom": 4.27, "band_gap_eV": 0.0, "states_at_fermi_level_per_eV_per_atom": 0.56, "unenhanced_sommerfeld_coefficient_mJ_per_K2_per_mol_of_atoms": 1.31, "density_g_per_cm3": 6.39, "volume_Å3_per_atom": 18.7, "magnetic_order": "none", "dimensions_of_bonding": 3, "is_polar": false, "nearest_neighbours_Å": {"Zr–Zn": 2.87, "Zr–Al": 2.9}, "neighbours": {"Zr1": "4 Zn at 2.90 Å, 4 Al at 2.90 Å and 6 Zr (2 at 3.17 and 4 at 3.46 Å)", "Zr2": "6 Zn (2 at 2.87 and 4 at 2.90 Å), 2 Al at 2.93 Å and 6 Zr (2 at 3.17, 2 at 3.38 and 2 at 3.46 Å)", "Zn": "8 Zr (2 at 2.87 and 6 at 2.90 Å) and 2 Zn at 3.17 Å", "Al": "8 Zr (4 at 2.90 and 4 at 2.93 Å) and 2 Al at 3.17 Å"}, "shortest_distances_of_other_pairs_Å": {"Zn–Al": 3.43}, "lowest_mixture_of_other_formulas": [{"formula": "ZrZn", "space_group": "Pm-3m", "share_of_atoms": 0.444, "formation_energy_eV_per_atom": -0.322, "structure_is_from": "the Materials Project"}, {"formula": "Zr4Al3", "space_group": "P6/mmm", "share_of_atoms": 0.389, "formation_energy_eV_per_atom": -0.512, "structure_is_from": "the Materials Project"}, {"formula": "ZrZn2", "space_group": "Fd-3m", "share_of_atoms": 0.167, "formation_energy_eV_per_atom": -0.374, "structure_is_from": "the Materials Project"}], "energy_above_that_mixture_meV_per_atom": 71}, "structure": {"cell": {"a": 4.867, "b": 14.549, "c": 3.169}, "sites": [["Zr", "2a", 0, 0, 0], ["Zr", "4i", 0, 0.3307, 0], ["Zn", "4j", 0, 0.1666, 0.5], ["Al", "2c", 0.5, 0, 0.5]], "relaxed_in": "r²SCAN", "before_relaxation": {"source": "a calculated one from the Alexandria database", "space_group": "Cmmm", "cell": {"a": 4.91, "b": 14.664, "c": 3.161}, "sites": [["Zr", "2a", 0, 0, 0], ["Zr", "4i", 0, 0.3311, 0], ["Zn", "4j", 0, 0.1671, 0.5], ["Al", "2c", 0.5, 0, 0.5]]}}, "notes_on_the_results": {"notes": ["No lower state came from starting with parallel or opposed spins."]}, "run_times": {"relaxation_and_ground_state": ["The learned potential PET-MAD, first guess at the structure, which DFT may not use (6 atoms): 13 s on 4 vCPUs (AMD EPYC).", "r²SCAN single point, 13 runs: from 5 s (6 atoms, 288 k-points, light settings) to 17 s (12 atoms, 144 k-points, spin-polarised, light settings) on 4 vCPUs, summing to 2.1 min.", "r²SCAN relaxation (6 atoms, 336 k-points, 6 steps): 15 s on 4 vCPUs (AMD EPYC).", "r²SCAN relaxation (6 atoms, 780 k-points, 5 steps): 10 s on 16 vCPUs (AMD EPYC).", "r²SCAN single point with band energies (6 atoms, 384 k-points, bands at 334 k-points): 6 s on 16 vCPUs (AMD EPYC).", "Together these used 14 vCPU-minutes."]}}